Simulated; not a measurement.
{"formula": "AgIO3", "space_group": "Pbca", "property": "spin–orbit splittings at the band edges", "method": {"name": "r²SCAN with spin–orbit coupling", "program": "dft", "known_error": "In our tests on 11 semiconductors with no atom heavier than tellurium, r²SCAN's split-off energies were typically 5% under the measured ones (in Carrier and Wei, arXiv:cond-mat/0403409), while its gaps are usually too narrow, and its spin splittings have had only one test against measurement (Sakano et al., arXiv:1205.3005)."}, "notes": ["The bands, and so the gap, were made self-consistent with spin–orbit coupling, with no atom moved.", "The crystal has an inversion, which with time reversal keeps every level twofold, so no band's spins are split.", "Coordinates of k are in the reciprocal axes of the conventional cell.", "The remaining notes are on the crystal's structure and ground state.", "r²SCAN+rVV10 puts Cu's and Ag's filled d levels too high, so such a compound's gap is typically 0.8 to 1.5 eV too narrow, and can close."], "values": {"r²SCAN_gap_without_the_coupling_eV": 2.71, "r²SCAN_gap_with_the_coupling_eV": 2.66, "valence_top_at": "near k = (0, 0.29, 0)", "conduction_bottom_at": "Γ", "valence_spin_splitting_meV": 0, "valence_spin_splitting_coefficient_α_eV_Å": 0, "conduction_spin_splitting_meV": 0, "conduction_spin_splitting_coefficient_α_eV_Å": 0}, "measured": ["Measured on AgIO3 (Pca21): band gap 3.4 eV (approximate value)."], "structure": {"cell": {"a": 5.367, "b": 7.411, "c": 15.127}, "sites": [["Ag", "8c", 0.2398, 0.1542, 0.2109], ["I", "8c", 0.2243, 0.5969, 0.9189], ["O", "8c", 0.0134, 0.7099, 0.4137], ["O", "8c", 0.0164, 0.5777, 0.0878], ["O", "8c", 0.1718, 0.0968, 0.8037]], "relaxed_in": "r²SCAN+rVV10", "starting_structure": "a measured one from the Crystallography Open Database"}, "ground_state": {"method": "r²SCAN+rVV10", "program": "dft", "energy_above_hull_meV_per_atom": 0, "magnetic_order": "none"}, "notes_on_the_results": {"notes": ["Without the coupling, neither edge is a threefold level that lies clear of the other bands, so no split-off energy is given.", "The remaining notes are on the crystal's structure and ground state.", "Its volume ends 6% smaller than in the measured structure from which it began. The calculation leaves out thermal and zero-point expansion.", "The crystal's relaxation began in space group Pca2_1 with 40 atoms in the primitive cell, and ended within 0.03 Å of the higher symmetry of space group Pbca."]}, "run_times": {"this_property": ["r²SCAN single point (40 atoms, 18 k-points): 31 s on 4 vCPUs (AMD EPYC).", "r²SCAN single point (40 atoms, 64 k-points): 25 s on 16 vCPUs (AMD EPYC).", "r²SCAN single point with band energies, 2 runs (40 atoms, 18 k-points): 20 s (bands at 11 k-points) and 43 s (bands at 49 k-points) on 16 vCPUs (AMD EPYC).", "r²SCAN+SOC single point with band energies (40 atoms, 18 k-points, with a search for the band edges over many further k-points): 1.7 min on 16 vCPUs (AMD EPYC).", "Together these used 53 vCPU-minutes."]}}